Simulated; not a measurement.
{"formula": "TlCu(SO4)(OH)", "space_group": "P2_1/m", "property": "a calculation that gave no result", "of": {"calculation": "magnetocrystalline anisotropy", "settings": {"functional": "r2SCAN", "self-consistent": false}}, "method": {"name": "magnetocrystalline anisotropy, for the crystal as relaxed in r²SCAN+U+rVV10 (U = 3 eV on Cu)", "program": "dft"}, "notes": ["The remaining notes are on the crystal's structure and ground state.", "In our tests on ten oxides and oxychlorides of divalent Cu, the gap in r²SCAN with a U missed measured ones by 0.4 eV on average, and was from 1.0 too narrow to 0.4 too wide.", "r²SCAN+U+rVV10 can choose the wrong magnetic order, or give one to a crystal that really has none.", "Where Cu is beyond divalent, the gap and the moments can be false: r²SCAN with a U gave both to LaCuO₃, whose films are paramagnetic metals (Wang et al., arXiv:2504.07369, 2025)."], "caution": "The crystal's structure or ground state is in some doubt; see the notes after the results.", "structure": {"cell": {"a": 4.436, "b": 5.825, "c": 8.741, "beta": 94.59}, "sites": [["Tl", "2e", 0.1134, 0.25, 0.3962], ["Cu", "2a", 0, 0, 0], ["H", "2e", 0.4086, 0.25, 0.1041], ["S", "2e", 0.4816, 0.25, 0.7762], ["O", "2e", 0.1907, 0.25, 0.1088], ["O", "2e", 0.6508, 0.25, 0.639], ["O", "2e", 0.7047, 0.25, 0.9203], ["O", "4f", 0.2979, 0.0402, 0.7856]], "relaxed_in": "r²SCAN+U+rVV10 (U = 3 eV on Cu)", "starting_structure": "a measured one from the Crystallography Open Database"}, "ground_state": {"method": "r²SCAN+U+rVV10", "program": "dft", "energy_above_hull_meV_per_atom": 0, "magnetic_order": "ferromagnetic", "kind_of_order_is_decided_in_this_method": false}, "notes_on_the_results": {"notes": ["The anisotropy is not settled, since second variation couldn't be solved, and self-consistent runs alone aren't made for an order of so low a symmetry. The finest k-mesh has 40 points, with a smearing of 0.05 eV.", "The remaining notes are on the crystal's structure and ground state.", "The magnetic order is undecided, since the lowest states are too close to rank with confidence."]}, "run_times": {"this_calculation": ["r²SCAN single point with force-theorem magnetic anisotropy, stopped by an error (18 atoms, 40 k-points, spin-polarised): 27 s on 16 vCPUs (AMD EPYC).", "r²SCAN single point (18 atoms, 40 k-points, spin-polarised): 43 s on 4 vCPUs (AMD EPYC).", "pymatgen, Ewald sums of magnetic dipoles: 2 s on 4 vCPUs (AMD EPYC).", "Together these used 10 vCPU-minutes."]}}